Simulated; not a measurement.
{"property": "binding of a point defect to a dislocation", "host": "C", "host_structure": "diamond-cubic", "dislocation": "30° Shockley partial", "burgers_vector": "1/6⟨112⟩, 1.45 Å long", "line": "⟨110⟩", "glide_plane": "{111}", "form": "glide set, with its core atoms paired along the line", "defect": "N in place of C", "series": ["Substitutes for C, and its vacancy, at the 30° Shockley partial in diamond, by defect", "N in place of C at the dislocations of diamond, by dislocation", "Substitutional N at the 30° Shockley partial in diamond-cubic elements, by host"], "definition": "The defect's energy in the perfect crystal less that at its best place found at the core, each over the same cell without it, so that a positive value means attraction. The defect is defined by the atoms added and removed, and may take any shape. The main value has the Fermi level at the middle of each method's own gap, and on each side the charge that HSE06 makes stable there, among those found. The cores' own bands keep their filling.", "cell": "A periodic cell of 576 atoms, 10.1 Å long along the line, has two straight dislocations of opposite sign, joined by a ribbon of intrinsic stacking fault. Each lies 11 Å from the nearest other, and the cell was strained to cancel its mean stress, except along the line. One dislocation takes the defect.", "method": "Plane-wave PAW DFT in our DFT code, at 0 K, with no vibrations or spin–orbit coupling. Every run has a cutoff of 330 eV (the middle of its fade, and below the program's default for many elements) and Gaussian smearing of 0.01 eV. r²SCAN relaxed the structures, at its own lattice. The values in HSE06 and a dielectric-dependent r²SCAN hybrid (17.3% exact exchange, which is 1/ε∞ in r²SCAN) are single points on those. Each supercell's energy follows our DFT code's search for lower electronic states, magnetic ones included. The reference is a perfect supercell of 576 atoms with the same length along the line. Forces are under 0.02 eV/Å, at the k-point (¼, ¼, ¼). Charged cells have Kumagai and Oba's correction, with r²SCAN's static permittivity (a mean of 5.8), and the two cells are aligned by the potential at the atoms farthest from the cores. A charge counts only where our own test finds its carriers bound to the defect, and not spread through the cell or along a core. A carrier that only a hybrid's own relaxation would trap is missed.", "search": "At the core the learned potential PET-MAD made 79 relaxations, from unlike sites and from random leaps. At each charge of the main search another learned potential relaxed 58 starts. DFT relaxed 11 structures: the lowest of those and some sites picked for their strain or bonding, and at other charges its own lowest. The perfect crystal was searched likewise, with 7 in DFT.", "known_errors": "This kind of calculation missed its small check against measurements. In Si, r²SCAN binds neutral O 44% and neutral B 90% more strongly than measured, and neutral Au 53% more weakly, though measurements average over sites. A weaker check of sites, mostly against images of nitride alloys, passed with 9 of 10: in eight cases in GaN, AlN and diamond (four from one experiment) r²SCAN puts the solute on the observed side of the core, as its size alone would, and in GaN it picks the dislocation that gathers more Al, but not the one that gathers more Mg. Binding energies in other hosts, and the charge levels, are unchecked. In 15 repeats, a cell with 1.8 times the atoms changed r²SCAN's binding by 0.025 eV (3%) on average, and by up to 0.08 eV (20%) for a charged dopant in GaAs. In 5, a longer line changed it by 0.016 eV (1%) on average. In 29 random cases, two searches from different seeds, one twice as wide and neither with exchanges of atoms, gave main values within 0.05 eV in 25. For a vacancy and an interstitial in SiC they differed by 0.6 and 0.7 eV (19 and 66%). In 6 cases the energy at some charge differed by over 0.1 eV, so the other charges and the levels are less sure. On 67 bindings in 14 semiconductors, r²SCAN in VASP differed by 0.024 eV (2%) on average, and at most by 0.18 eV (43%), for Cu in InP. That leaves out five in which VASP ended in another spin state, and those in which it gave no value. In 58 tests of r²SCAN, PBEsol and RPBE on small cells, these settings gave forces within 0.5% of those at 600 eV with the default cores.", "charge": {"at_the_core": 0, "in_the_perfect_crystal": 1}, "binding_energy_eV": {"r²SCAN": 2.33, "HSE06": 2.11, "dielectric-dependent r²SCAN hybrid": 2.38}, "agreement": "All find attraction. They span 0.27 eV, or 12% of their mean size.", "by_charge": {"+1": {"r²SCAN at the core": "3 C at 1.45–1.47 Å, 0.0 μB", "r²SCAN in the perfect crystal": "4 C at 1.56 Å, 0.0 μB", "binding_eV": {"r²SCAN": 0.75, "HSE06": 0.51}}, "0": {"r²SCAN at the core": "3 C at 1.44 Å, 1.0 μB", "r²SCAN in the perfect crystal": "3 C at 1.47 Å, 1.0 μB", "binding_eV": {"r²SCAN": 2.93, "HSE06": 2.89}}, "−1": {"r²SCAN at the core": "3 C at 1.44–1.45 Å, 0.0 μB", "r²SCAN in the perfect crystal": "3 C at 1.44 Å, 0.0 μB", "binding_eV": {"r²SCAN": 4.07, "HSE06": 4.06}}}, "charge_levels": {"about": "Transitions between the charges that count, in eV above the perfect crystal's valence edge, so with no shallow, hydrogen-like ones. HSE06 has only the charges that r²SCAN makes stable, or nearly so, in or near its gap, at the core or in the crystal. The core's are given only within the window in which the clean core stays neutral, as judged by the clean array's bands and by opening a bond to trap two carriers. Here it's narrowed by a deeper trap, which separate runs found by relaxing a guest's charged form without the guest.", "r²SCAN": {"crystal's_gap": 4.38, "in_the_perfect_crystal": {"+1/0": 2.79, "0/−1": 4.01}, "window": [0.07, 3.77], "at_the_core": {"+1/0": 0.61, "0/−1": 2.88}, "binding_eV_with_the_Fermi_level_at_the_window's_ends": [0.75, 3.82]}, "HSE06": {"crystal's_gap": 5.29, "in_the_perfect_crystal": {"+1/0": 3.42, "0/−1": 4.58}, "window": [0.07, 4.58], "at_the_core": {"+1/0": 1.04, "0/−1": 3.41}, "binding_eV_with_the_Fermi_level_at_the_window's_ends": [0.51, 4.06]}}, "by_place": {"about": "r²SCAN's binding at each unlike place that it relaxed, with the charge +1 there and in the perfect crystal.", "columns": ["x from the core's middle (Å)", "y", "the clean site's volume (% over the crystal's)", "nearest atoms", "binding (eV)"], "rows": [[0.1, 0.9, 5.1, "3 C at 1.45–1.47 Å", 0.75], [0.1, 0.9, 4.5, "3 C at 1.44–1.47 Å", 0.74], [-0.6, 2.9, -6.0, "4 C at 1.49–1.56 Å", 0.32], [2.2, 0.7, -2.7, "4 C at 1.47–1.61 Å", 0.24], [5.2, 6.4, 0.0, "4 C at 1.55–1.56 Å", 0.01, "between the dislocations"], [1.4, 0.2, 9.7, "4 C at 1.58–1.61 Å", 0.0]]}, "structures_in_r²SCAN": {"about": "Of the main states. Atoms are given in Å from the guest, with z along the line, and at the core y normal to {111}. The crystal's nearest neighbours are 1.54 Å apart. A Löwdin charge depends on its basis, and suits only a comparison of the two places.", "clean_core": {"period_ang": 5.03, "in_5.03_ang_of_line": {"rings_of_3_4_5_or_7_atoms": {"5": 3}, "atoms_without_their_four_usual_neighbours": {}}, "shortest_and_longest_bonds_ang": {"C–C": [1.47, 1.71]}, "least_and_greatest_bond_angle_deg": [91, 125]}, "at_the_core": {"ang_from_the_core's_middle": 0.9, "side": "the extra half-plane's (compressed)", "clean_site's_Voronoi_volume_percent_over_the_crystal's": 5.1, "clean_site's_neighbours": {"C": 4}, "electron's_potential_energy_at_the_clean_site_over_the_far_atoms'_eV": 0.08, "nearest_atoms": "3 C at 1.44 Å", "ang_off_its_site": 0.41, "host_atoms_that_moved_over_0.3_bonds": 0, "Lowdin_charge_e": -0.24, "moment_added_to_the_cell_muB": 1.0, "guest's_Hirshfeld_moment_muB": 0.05, "atoms": ["N 0.00 0.00 0.00", "C 1.27 -0.64 -0.24", "C 0.00 1.44 0.01", "C -1.28 -0.62 0.23", "C -2.04 -0.13 -1.06", "C 2.06 -0.14 1.04", "C -0.71 1.94 -1.23", "C 1.43 1.95 -0.08", "C -0.72 1.96 1.30", "C -1.16 -2.17 0.45", "C 1.13 -2.20 -0.46", "C 2.04 -0.14 -1.48", "C -2.06 -0.14 1.48", "C 0.00 0.00 2.55", "C 1.28 -0.65 2.27", "C -1.28 -0.63 -2.33"]}, "in_the_perfect_crystal": {"nearest_atoms": "4 C at 1.56 Å", "ang_off_its_site": 0.0, "host_atoms_that_moved_over_0.3_bonds": 0, "Lowdin_charge_e": 0.0, "moment_added_to_the_cell_muB": 0.0, "charge_correction_eV": 0.2, "atoms": ["N 0.00 0.00 0.00", "C 0.00 1.56 0.00", "C 0.73 -0.52 -1.27", "C 0.73 -0.52 1.27", "C -1.47 -0.52 0.00", "C 2.18 0.00 -1.25", "C 1.46 2.05 0.00", "C -0.73 2.05 -1.26", "C -0.73 2.05 1.26", "C 2.18 0.00 1.25", "C 0.72 -2.06 -1.25", "C 0.72 -2.06 1.25", "C -2.18 0.00 -1.26", "C -0.01 0.00 -2.52", "C -2.18 0.00 1.26", "C -1.45 -2.06 0.00", "C -0.01 0.00 2.52"]}}, "run_times": ["r²SCAN relaxation of the host alone in the dipole's cell, with a search for lower electronic states, in our DFT code (576 atoms): 303 s on 8 vCPUs (AMD EPYC).", "a search of a defect's sites and shapes, with the learned potential PET-MAD, 2 runs (576 atoms): 345 to 638 s each on 16 vCPUs (AMD EPYC).", "r²SCAN relaxation of the defect in the dipole's cell, with a search for lower electronic states, in our DFT code, 11 runs (576 atoms): 300 to 683 s each on 8 vCPUs (AMD EPYC).", "relaxations with a learned potential, and not DFT, 8 runs (576 atoms): 7 to 20 s each on one shared H100.", "r²SCAN relaxation of the host after the guest has left, in the dipole's cell, with a search for lower electronic states, in our DFT code (576 atoms): 315 s on 8 vCPUs (AMD EPYC).", "HSE06 single point of the defect in the dipole's cell, with a search for lower electronic states, in our DFT code, 3 runs (576 atoms): 22 to 27 s each on one H200.", "HSE06 single point of the host alone in the dipole's cell, with a search for lower electronic states, in our DFT code (576 atoms): 27 s on one H200.", "r²SCAN relaxation of carriers that the clean core traps, in the dipole's cell, with a search for lower electronic states, in our DFT code, 2 runs (576 atoms): 332 to 744 s each on 8 vCPUs (AMD EPYC).", "dielectric-dependent r²SCAN hybrid single point of the defect in the dipole's cell, with a search for lower electronic states, in our DFT code (576 atoms): 28 s on one H200.", "dielectric-dependent r²SCAN hybrid single point of the host alone in the dipole's cell, with a search for lower electronic states, in our DFT code (576 atoms): 30 s on one H200.", "r²SCAN relaxation of the host alone in the perfect supercell, with a search for lower electronic states, in our DFT code (576 atoms): 261 s on 8 vCPUs (AMD EPYC).", "r²SCAN relaxation of the defect in the perfect supercell, with a search for lower electronic states, in our DFT code, 5 runs (576 atoms): 277 to 614 s each on 8 vCPUs (AMD EPYC).", "r²SCAN relaxation of the defect in the perfect supercell, with a search for lower electronic states, in our DFT code, 2 runs (576 atoms): 17 to 23 s each on one H100.", "HSE06 single point of the defect in the perfect supercell, with a search for lower electronic states, in our DFT code, 2 runs (576 atoms): 21 to 24 s each on one H200.", "HSE06 single point of the host alone in the perfect supercell, with a search for lower electronic states, in our DFT code (576 atoms): 25 s on one H200.", "HSE06 single point of the defect in the perfect supercell, with a search for lower electronic states, in our DFT code (576 atoms): 23 s on one H100.", "dielectric-dependent r²SCAN hybrid single point of the defect in the perfect supercell, with a search for lower electronic states, in our DFT code (576 atoms): 27 s on one H200.", "dielectric-dependent r²SCAN hybrid single point of the host alone in the perfect supercell, with a search for lower electronic states, in our DFT code (576 atoms): 42 s on one H200."]}